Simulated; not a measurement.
{"fragment": "CH2C(C)C(CH2)CH2", "formula": "C6H6", "face": "Ru(10-15)", "about": "Part of a network of reactions for the thermal atomic layer deposition of Ru on itself. The slab was cut from the crystal at rev-vdW-DF2's lattice (a = 2.711, c = 4.276 Å), and is 7.2 Å thick, with its lowest 50% of atoms held. It has narrow (0001) terraces, between steps of both close-packed sorts. In rev-vdW-DF2's tests of this slab with Cl, CO and an adatom, a finer k-mesh than the energies' moved an energy of adsorption by up to 0.01 eV (0.6%), a wider cell (where the site was the same) by 0.01 eV (0.6%), and more held layers by 0.13 eV (7.0%), where the percentages are of those energies' mean size.", "method": "Plane-wave PAW DFT. rev-vdW-DF2 made the structures and vibrations, from starts that learned potentials proposed, and r²SCAN+rVV10, optB88-vdW and RPBE are single points on those structures. optB88-vdW is close kin to rev-vdW-DF2, so their agreement shows little, and RPBE has no dispersion, so it binds large fragments too weakly. A star marks what is adsorbed. Each fragment is alone in its cell on a clean face, where a film that grows is crowded and rough. Energies are electronic, with no zero-point energy unless they say so. The slab is Ru80, with its lowest 40 atoms held, in a cell of 1.35 nm² by 22.5 Å, with a dipole correction. Its k-mesh is 2×2 shifted for structures and 3×3 for energies, which are extrapolated from a Gaussian smearing of 0.2 eV. Each energy had a search for lower electronic states. rev-vdW-DF2's also tested for a magnet, and the other methods have spin only where it found one. Free molecules and solids were relaxed in rev-vdW-DF2 too, in cells and meshes of their own, and each method has one cutoff for them and the slab. Atoms count as bonded within 1.22 times the sum of their covalent radii plus 0.1 Å, and hollows of different stacking aren't told apart. Wavenumbers are with the slab held still, so by the reduced mass the stretch of a bond to one of its atoms is too low, by up to about half where that atom is much the lighter.", "search": "The learned potential PET-MAD relaxed 112 starts, which were made by docking it at random sites. It then tried 96 changes to the lowest. Another learned potential relaxed 144 more starts. DFT relaxed 5 of the proposed structures.", "known_errors": ["Against 9 binding energies of H, O and small molecules on Ru, Rh and Ir, derived from measurements, the mean absolute error was 0.33 eV (29% of the mean size) in rev-vdW-DF2, 0.49 (43%) in r²SCAN+rVV10, 0.33 (29%) in optB88-vdW and 0.29 (25%) in RPBE. In rev-vdW-DF2, all of them were too strong. RPBE's error is mostly that of NH₃ and two alkanes, which it binds too weakly or not at all. In rev-vdW-DF2, 7 differences between them of over 0.2 eV (0.61 on average) were 25% off, and 100% had the right sign. So rev-vdW-DF2 missed our pass mark (0.2 eV and 25%, with differences under 50% off and 85% right in sign). Trends between faces are barely tested. No measured case had a halogen, a precursor or a large ligand, or was on Mo or a compound.", "A random 75 early fragments were searched again, about three times as hard and from another seed. In rev-vdW-DF2 that found a state over 0.1 eV lower (3% of a mean formation energy) in 6 of them, by at most 0.8 eV. The larger ones among them had had about 50 to 65 starts on PET-MAD, where later ones have 112."], "first_starts_that_became_something_else_on_PET-MAD": {"cyclo[C(C)C(CH2)CH2CH2]*": 1, "cyclo[C(CH2)C(CH2)CCH2]*": 1, "cyclo[C(C)C(CH2)2CH2]*": 1}, "formation_energy_eV": {"reaction": "6 CH4(g) → CH2C(C)C(CH2)CH2* + 9 H2(g)", "rev-vdW-DF2": 4.08, "r²SCAN+rVV10": 4.55, "optB88-vdW": 4.25, "RPBE": 6.42, "range": "2.34 eV, 48% of their mean size (0.47 eV without RPBE)", "signs": "agree"}, "in_rev-vdW-DF2": {"bonded": "C to 3 Ru; C to 2 Ru; C to 1 Ru (×4)", "bonds_to_the_slab_Å": {"C1–Ru(s)": [2.04, 2.05, 2.09], "C2–Ru(s)": [2.46, 2.53], "C3–Ru(s)": [2.15], "C6–Ru(s)": [2.07], "C7–Ru(s)": [2.33], "C10–Ru(s)": [2.25]}, "own_bonds_Å": {"C1–C2": 1.47, "C2–C3": 1.45, "C2–C6": 1.49, "C6–C7": 1.45, "C6–C10": 1.44}, "bader_charge_e": -0.93, "bader_charges_e": {"C1": -0.5, "C2": -0.07, "C3": -0.17, "C6": -0.09, "C7": -0.19, "C10": -0.14}, "work_function_eV": {"clean": 4.87, "with_it": 4.52}, "d_band_centre_of_the_bonded_atoms_when_clean_eV": -1.45, "largest_move_of_a_slab_atom_Å": 0.14, "wavenumbers_cm-1": "104 156 200 283 298 333 359 409 415 483 533 567 648 674 690 712 761 842 881 891 956 965 980 1135 1189 1290 1292 1389 1400 1448 2934 2995 3051 3071 3073 3140", "poses_and_their_eV_above_it_on_the_structures_mesh": [["C to 3 Ru; C to 2 Ru; C to 1 Ru (×4)", 0.0], ["C to 4 Ru; C to 2 Ru (×2); C to 1 Ru (×3)", 0.36], ["C to 4 Ru; C to 1 Ru (×3); C to 2 Ru", 0.4], ["C to 4 Ru; C to 1 Ru (×4)", 0.42], ["C to 3 Ru; C to 1 Ru (×3); C to 2 Ru (×2)", 0.48]], "structure_Å": "C1 0.00 0.00 0.00; C2 0.94 -0.02 1.14; C3 1.43 -1.30 1.60; H4 0.74 -2.14 1.48; H5 1.98 -1.32 2.55; C6 1.51 1.23 1.72; C7 0.98 2.55 1.45; H8 -0.07 2.64 1.19; H9 1.36 3.33 2.13; C10 2.90 1.20 2.09; H11 3.41 0.27 2.33; H12 3.33 2.10 2.56; Ru(s) 0.16 1.37 -1.50; Ru(s) 0.46 -1.39 -1.48; Ru(s) -1.93 -0.25 -0.62; Ru(s) 2.46 1.60 -0.08; Ru(s) 2.74 -1.17 -0.10"}, "run_times": ["a search for a fragment's poses with the learned potential PET-MAD (92 atoms): 725 s on 16 vCPUs (AMD EPYC).", "relaxations with a learned potential, and not DFT (92 atoms): 28 s on one shared H100.", "rev-vdW-DF2 relaxation of a slab, 6 runs (80 to 92 atoms): 45 to 282 s each on 16 vCPUs (AMD EPYC, Intel Xeon).", "rev-vdW-DF2 single point on a slab, with a search for lower electronic states, 3 runs (80 to 92 atoms): 29 to 407 s each on 16 vCPUs (AMD EPYC).", "r²SCAN+rVV10 single point on a slab, with a search for lower electronic states, 2 runs (80 to 92 atoms): 156 to 449 s each on 16 vCPUs (AMD EPYC, Intel Xeon).", "optB88-vdW single point on a slab, with a search for lower electronic states, 2 runs (80 to 92 atoms): 54 to 66 s each on 16 vCPUs (AMD EPYC).", "RPBE single point on a slab, with a search for lower electronic states, 2 runs (80 to 92 atoms): 37 to 58 s each on 16 vCPUs (AMD EPYC).", "rev-vdW-DF2 force constants of an adsorbate by finite differences in the DFT code, 2 runs (92 atoms): 741 to 2,390 s each on 16 vCPUs (AMD EPYC, Intel Xeon)."]}